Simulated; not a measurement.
{"step": "NO* → N* + O*", "face": "ScSi(010)", "about": "Part of a network of reactions for the thermal atomic layer deposition of ScSi on itself. The slab was cut from the crystal at rev-vdW-DF2's lattice (a = 3.975, b = 9.870, c = 3.658 Å), and is 7.6 Å thick, with its lowest 50% of atoms held and Sc and Si outermost. In rev-vdW-DF2 it had the lowest surface energy of 26 endings of 9 low-index faces that aren't polar, each in its smallest cell, at chemical potentials midway between those of the film's equilibria with its two neighbouring solids. In rev-vdW-DF2's tests of this slab with Cl, CO and an adatom, a finer k-mesh than the energies' moved an energy of adsorption by up to 0.01 eV (0.6%), a wider cell (where the site was the same) by 0.007 eV (0.3%), and more held layers by 0.02 eV (1.1%), where the percentages are of those energies' mean size. Its low work function can bring the program's warning of density in the vacuum, but 7.5 Å more vacuum moved the energies of HN(CH₃)₂, CH₃ and Br by at most 0.001 eV (0.1% of their binding).", "method": "Plane-wave PAW DFT in our DFT code. rev-vdW-DF2 made the structures and vibrations, from starts that learned potentials proposed, and r²SCAN+rVV10, optB88-vdW and RPBE are single points on those structures. optB88-vdW is close kin to rev-vdW-DF2, so their agreement shows little, and RPBE has no dispersion, so it binds large fragments too weakly. A star marks what is adsorbed. Each fragment is alone in its cell on a clean face, where a film that grows is crowded and rough. Energies are electronic, with no zero-point energy unless they say so. The slab is Sc32Si32, with its lowest 32 atoms held, in a cell of 1.16 nm² by 22.5 Å, with a dipole correction. Its k-mesh is 2×2 shifted for structures and 3×3 for energies, which are extrapolated from a Gaussian smearing of 0.2 eV. Each energy had a search for lower electronic states. rev-vdW-DF2's also tested for a magnet, and the other methods have spin only where it found one. Wavenumbers are with the slab held still, so by the reduced mass the stretch of a bond to one of its atoms is too low, by up to about half where that atom is much the lighter. Reactants and products are each at their lowest found, and apart, from runs that aren't among those timed here. Atoms count as bonded within 1.22 times the sum of their covalent radii plus 0.1 Å, and hollows of different stacking aren't told apart.", "search": "The learned potential PET-MAD began 18 scans and 40 guesses with the bonds half made, and refined the lowest, which it also tried at 24 other places. Another learned potential climbed from 32 copies of the lowest tops. DFT tried 2 of the lowest paths, and a lower one may exist. Moves between sites and conformers are taken to be faster than the step. One calculator jumped between all these structures, which is the likely cause of any warning on its trajectory's energy.", "known_errors": ["Against 15 barriers of small molecules on Ru, Rh, Ir and NiAl, derived from measurements (three are those of functionals that match molecular beams, one of them RPBE), the mean absolute error was 0.41 eV (46% of the mean size) in rev-vdW-DF2, 0.50 (55%) in r²SCAN+rVV10, 0.35 (39%) in optB88-vdW and 0.16 (18%) in RPBE. On average rev-vdW-DF2 put the 7 from the gas 0.56 eV (77%) too low, the 5 splittings on the surface 0.29 eV (31%) too low and the 3 recombinations 0.28 eV (22%) too high. In rev-vdW-DF2, 29 differences between them of over 0.2 eV (0.87 on average) were 58% off, and 86% had the right sign. So rev-vdW-DF2 missed our pass mark (0.2 eV and 25%, with differences under 50% off and 85% right in sign). RPBE met it. Trends between faces are barely tested. No measured case had a halogen, a precursor or a large ligand, or was on Mo or a silicide.", "A random 162 steps were searched again on PET-MAD alone, about three times as hard and from another seed. In rev-vdW-DF2 its top was over 0.1 eV lower (about 14% of a typical barrier) in 24, and that much higher in 11. Only 10 of the lower ones were converged saddles that lead to the products, and those were at most 0.5 eV lower.", "As a test of the program alone, VASP made r²SCAN+rVV10 single points on the same structures for 1099 steps of smaller fragments without spin. Its barriers differed from our DFT code's by a mean 0.004 eV (0.6% of their mean size), and by at most 0.03."], "outcome": "The top is a saddle that was converged on DFT's forces, with a negative curvature along its mode. DFT relaxations from its two sides gave the structures before and after it. Those could stop at 0.05 eV/Å, so either may be a shelf and no true minimum.", "top_above_the_reactants_eV": {"rev-vdW-DF2": 0.0, "r²SCAN+rVV10": 0.01, "optB88-vdW": 0.0, "RPBE": 0.01, "range": "0.01 eV, of values near zero (0.01 eV without RPBE)"}, "reaction_energy_eV": {"rev-vdW-DF2": -2.43, "r²SCAN+rVV10": -2.49, "optB88-vdW": -2.49, "RPBE": -2.46, "range": "0.06 eV, 2% of their mean size (0.06 eV without RPBE)", "signs": "agree"}, "rates": {"about": "By transition-state theory, at kT/h over the highest in free energy of the top and the two sides, with no tunnelling, diffusion or count of equivalent paths. Where two fragments meet, a constant is per site, and is to be multiplied by both coverages. The adsorbate's atoms vibrate harmonically on a rigid slab, with imaginary modes and those under 50 cm⁻¹ raised to that, which understates the entropy of what is loosely bound.", "°C": [200, 300, 400], "forward": {"rev-vdW-DF2_zero_point_change_to_the_top_eV": -0.02, "rev-vdW-DF2_prefactor_over_the_top_at_300_°C_per_s": "6.0e+12", "log10_rate_constant_per_s": {"rev-vdW-DF2": [12.9, 12.9, 12.9], "r²SCAN+rVV10": [12.8, 12.8, 12.8], "optB88-vdW": [13.0, 13.0, 13.0], "RPBE": [12.9, 12.9, 12.9], "range": [0.2, 0.2, 0.2], "range_without_RPBE": [0.2, 0.2, 0.2]}}, "backward": {"rev-vdW-DF2_zero_point_change_to_the_top_eV": -0.04, "rev-vdW-DF2_prefactor_over_the_top_at_300_°C_per_s": "1.2e+13", "log10_rate_constant_per_s": {"rev-vdW-DF2": [-12.5, -8.0, -4.8], "r²SCAN+rVV10": [-13.2, -8.6, -5.3], "optB88-vdW": [-13.1, -8.5, -5.3], "RPBE": [-12.8, -8.3, -5.1], "range": [0.7, 0.6, 0.5], "range_without_RPBE": [0.7, 0.6, 0.5]}}}, "in_rev-vdW-DF2": {"apart": {"NO*": "N to 2 Sc and 1 Si; O to 2 Sc", "N*": "N to 2 Sc and 2 Si", "O*": "O to 2 Sc"}, "along_the_path": {"before": {"eV_against_the_top_on_the_structures_mesh": 0.0, "parting_N1–O2_Å": 1.59, "bonded": "N to 2 Sc and 1 Si; O to 2 Sc"}, "top": {"eV_against_the_top_on_the_structures_mesh": 0.0, "parting_N1–O2_Å": 1.63, "bonded": "N to 2 Sc and 1 Si; O to 2 Sc"}, "after": {"eV_against_the_top_on_the_structures_mesh": -2.48, "parting_N1–O2_Å": 3.12, "bonded": "N to 2 Sc and 1 Si; O to 2 Sc"}}, "at_the_top": {"bonds_to_the_slab_Å": {"N1–Si(s)": [1.78], "N1–Sc(s)": [2.36, 2.37], "O2–Sc(s)": [2.14, 2.14]}, "own_bonds_Å": {"N1–O2": 1.63}, "bader_charge_e": -2.2, "bader_charges_e": {"N1": -1.32, "O2": -0.88}, "work_function_eV": {"clean": 2.93, "with_it": 3.22}, "d_band_centre_of_the_bonded_atoms_when_clean_eV": 1.38, "largest_move_of_a_slab_atom_Å": 0.56, "wavenumbers_cm-1": "212i 186 229 341 397 578", "structure_Å": "N1 0.00 0.00 0.78; O2 1.11 -1.02 1.40; Si(s) 0.24 -0.22 -0.97; Sc(s) 0.07 2.26 0.07; Sc(s) -2.24 -0.26 0.07; Sc(s) 0.54 -2.67 0.16; Sc(s) 2.71 -0.31 0.16"}}, "run_times": ["a search for a fragment's poses with the learned potential PET-MAD (66 atoms): 140 s on 16 vCPUs (AMD EPYC).", "a search for a step's saddles with the learned potential PET-MAD (66 atoms): 425 s on 16 vCPUs (AMD EPYC).", "rev-vdW-DF2 search for a saddle and its ends in our DFT code, with the learned potential PET-MAD choosing the steps (66 atoms): 808 s on 16 vCPUs (Intel Xeon).", "rev-vdW-DF2 relaxation of a slab in our DFT code (64 atoms): 66 s on 16 vCPUs (Intel Xeon).", "rev-vdW-DF2 single point on a slab in our DFT code, with a search for lower electronic states, 3 runs (64 to 66 atoms): 38 to 252 s each on 16 vCPUs (AMD EPYC, Intel Xeon).", "r²SCAN+rVV10 single point on a slab in our DFT code, with a search for lower electronic states, 2 runs (64 to 66 atoms): 267 to 319 s each on 16 vCPUs (Intel Xeon).", "optB88-vdW single point on a slab in our DFT code, with a search for lower electronic states, 2 runs (64 to 66 atoms): 47 to 54 s each on 16 vCPUs (AMD EPYC, Intel Xeon).", "RPBE single point on a slab in our DFT code, with a search for lower electronic states, 2 runs (64 to 66 atoms): 55 to 60 s each on 16 vCPUs (Intel Xeon).", "searches for saddles and their ends with a learned potential, and not DFT (66 atoms): 47 s on one shared H100.", "rev-vdW-DF2 force constants of an adsorbate by finite differences in our DFT code (66 atoms): 361 s on 16 vCPUs (Intel Xeon)."]}